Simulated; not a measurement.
{"formula": "CdS", "space_group": "Fm-3m", "property": "Seebeck coefficient against doping and temperature", "of": {"carriers": "holes"}, "method": {"name": "Boltzmann equation at a constant relaxation time, on r²SCAN's bands with spin–orbit coupling", "program": "The DFT code and BoltzTraP2 26.3.1", "known_error": "In our tests on 18 doped crystals with gaps under 1 eV in r²SCAN, it missed 76 measured coefficients by 24 μV/K in the median, and nine in ten by under 100."}, "notes": ["BoltzTraP2 interpolated the bands from 462 k-points that symmetry leaves distinct, and misses further points near the edges by about 1 meV.", "Each mass is that of one parabolic band with as many holes and the same conductivity or Seebeck coefficient. Those are of the holes alone, and count the undoped crystal's own among them.", "While one sign of carrier conducts, the coefficient depends on how the relaxation time changes with energy, and not on its length. The second set of values has scattering in proportion to the density of states, which in doped crystals missed measurements by more, nearly always falling short, and sometimes had the wrong sign.", "Doping only moves the Fermi level in the static crystal's bands, which is crude at 10²¹ per cm³. Phonon drag and polarons are left out, and whether the crystal can be so doped or so heated isn't calculated.", "The remaining notes are on the crystal's structure and ground state.", "A real form can lie above another if it is made at high pressure or temperature. DFT can also misrank two forms, as r²SCAN puts rutile above anatase, and hcp Co above bcc."], "caution": "Some of these results are doubtful; see the notes after them.", "values": {"net_doping_per_cm3": [1e+18, 1e+19, 1e+20, 1e+21], "seebeck_coefficient_microvolt_per_K": {"300 K": [749, 551, 352, 155], "600 K": [728, 606, 409, 210], "900 K": [-14, 470, 439, 243]}, "seebeck_coefficient_with_scattering_by_density_of_states_microvolt_per_K": {"300 K": [742, 544, 346, 153], "600 K": [-255, 572, 406, 209], "900 K": [-408, -344, 373, 240]}, "conductivity_over_relaxation_time_1e18_per_ohm_m_s": {"300 K": [0.053, 0.53, 5.3, 53], "600 K": [0.055, 0.51, 5.1, 50], "900 K": [0.43, 0.61, 4.9, 48]}, "undoped_seebeck_coefficient_microvolt_per_K": {"600 K": -162, "900 K": -96}, "undoped_seebeck_coefficient_with_scattering_by_density_of_states_microvolt_per_K": {"600 K": -596, "900 K": -399}, "undoped_conductivity_over_relaxation_time_1e18_per_ohm_m_s": {"600 K": 0.025, "900 K": 0.45}, "undoped_carriers_of_each_sign_per_cm3": {"600 K": 1.5e+17, "900 K": 2.8e+18}, "fermi_level_below_the_valence_band_top_eV": {"300 K": [-0.17, -0.11, -0.05, 0.03], "600 K": [-0.38, -0.26, -0.14, 0.0], "900 K": [-0.51, -0.42, -0.24, -0.05]}, "conductivity_mass_in_electron_masses": {"300 K": [0.53, 0.53, 0.53, 0.54], "600 K": [0.55, 0.55, 0.55, 0.56], "900 K": [0.57, 0.57, 0.57, 0.58]}, "seebeck_mass_in_electron_masses": {"300 K": [7.2, 7.2, 7.2, 6.4], "600 K": [5.6, 5.6, 5.6, 5.3], "900 K": [4.8, 4.8, 4.8, 4.6]}, "highest_power_factor_over_relaxation_time_1e10_W_per_m_K2_s": {"300 K": 130, "600 K": 220, "900 K": 290}, "doping_at_that_power_factor_per_cm3": {"300 K": 8e+20, "600 K": 1e+21, "900 K": 1e+21}, "seebeck_coefficient_at_that_power_factor_microvolt_per_K": {"300 K": 171, "600 K": 210, "900 K": 243}, "gap_of_these_bands_eV": 0.74}, "structure": {"cell": {"a": 5.453}, "sites": [["Cd", "4a", 0, 0, 0], ["S", "4b", 0.5, 0.5, 0.5]], "relaxed_in": "r²SCAN", "starting_structure": "a calculated one from the Materials Project"}, "ground_state": {"method": "r²SCAN", "program": "dft", "energy_above_hull_meV_per_atom": 80, "magnetic_order": "none"}, "notes_on_the_results": {"notes": ["The undoped crystal's own electrons and holes change the coefficient by 10 μV/K or more up to 10¹⁸ per cm³ at 600 K and up to 10¹⁹ at 900 K, and the second set's often at heavier doping and lower temperature too. Those values, of which some even have their sign reversed, hang on the gap, and on giving electrons and holes the same relaxation time. r²SCAN usually makes a gap too narrow. HSE06 gives these bands a gap of 1.23 eV.", "The bands have a gap of 0.74 eV, against a gap of 0.75 eV without spin–orbit coupling.", "Within 0.3 eV of their top, the valence bands have maxima at L (one valley) and at L (4 valleys, 0.02 eV lower). Valleys with a barrier of under 15 meV between them count as one.", "The undoped values hang on the gap, and the coefficient above all on the assumption that electrons and holes have the same relaxation time. At 300 K the gap is too wide for the sums to give them.", "The highest power factor is sought among the dopings of 10¹⁷ to 10²¹ per cm³ that give the coefficient the carriers' own sign, and leave the Fermi level within 0.5 eV of the gap. At 600 and 900 K it is still rising at one of those limits.", "The remaining notes are on the crystal's structure and ground state.", "The crystal lies 80 meV per atom above another structure of this formula, a measured one (COD 1011054) in space group P6_3mc.", "At its size, the gap in r²SCAN is typically 20 to 40% too narrow, by our tests, and can be under half the real one."]}, "run_times": {"this_property": ["r²SCAN+SOC single point with band energies, 4 runs (2 atoms, 432 k-points): from 5 s (bands at 45 k-points) to 14 s (bands at 254 k-points) on 4 vCPUs (AMD EPYC), summing to 36 s.", "BoltzTraP2, band interpolation and Boltzmann transport (2 atoms, 4 bands, 462 irreducible k-points): 35 s on 4 vCPUs (AMD EPYC).", "BoltzTraP2, band interpolation and search for valleys (2 atoms, 4 bands, 462 irreducible k-points): 33 s on 4 vCPUs (AMD EPYC).", "Together these used 6.9 vCPU-minutes."]}}